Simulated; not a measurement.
{"formula": "Ag2SnF6", "space_group": "P4_2/mnm", "property": "elastic stiffness", "method": {"name": "r²SCAN, from the stresses under small strains with the atoms relaxed, at 0 K", "program": "dft", "known_error": "In our tests of r²SCAN on semiconductors and insulators without moments, the bulk modulus was typically 6% from the measured one (167 crystals), and the shear modulus 4%, mostly too high (57)."}, "notes": ["The values leave out spin–orbit coupling.", "The remaining notes are on the crystal's structure and ground state.", "r²SCAN puts Cu's and Ag's filled d levels too high, so such a compound's gap is typically 1 to 2 eV too narrow, and can close."], "caution": "Some of these results are doubtful; see the notes after them.", "structure": {"cell": {"a": 5.289, "c": 10.532}, "sites": [["Ag", "4e", 0, 0, 0.3382], ["Sn", "2a", 0, 0, 0], ["F", "4f", 0.2639, 0.2639, 0], ["F", "8j", 0.3186, 0.3186, 0.3628]], "relaxed_in": "r²SCAN", "starting_structure": "a calculated one from the Alexandria database"}, "values": {"bulk_modulus_GPa": null, "shear_modulus_GPa": null, "young_modulus_GPa": null, "poisson_ratio": null, "elastically_stable": null, "elastic_constants_GPa": null, "density_g_per_cm3": 5.05}, "ground_state": {"method": "r²SCAN", "program": "dft", "energy_above_hull_meV_per_atom": 9, "magnetic_order": "none"}, "notes_on_the_results": {"notes": ["A strain of about 1% moves atoms by up to 0.26 Å, too far for the stresses to be taken as linear in it, so there are no reliable elastic constants. The crystal is very soft along that motion, or unstable. Atoms of the site F1, counting that element's sites in the structure's order, move furthest, one of them roughly along [1−10], under the strain ε₂ = −1%, ε₅ = +1.5% (x along a and y in the plane of a and b).", "A linear fit to the stresses all the same gives, in GPa, C₁₁ = 18.8, C₁₂ = 10.7, C₁₃ = 36.8, C₃₃ = 79.2, C₄₄ = 3.3, C₆₆ = 29.0 (atoms relaxed under strains of about 1%, x along a and y in the plane of a and b). By those the crystal would be mechanically unstable. These numbers may be far off, and don't count as results.", "The remaining notes are on the crystal's structure and ground state.", "The crystal lies 9 meV per atom above another structure of this formula, one from our own calculations in space group C2/m."]}, "run_times": {"this_property": ["r²SCAN relaxation in a fixed cell for the elastic constants, 4 runs (18 atoms, 64 k-points): from 12 s (4 steps) to 33 s (9 steps) on 16 vCPUs (AMD EPYC), summing to 82 s."]}}